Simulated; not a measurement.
{"formula": "Sr2CoPdAs4", "space_group": "Amm2", "property": "plasma frequency and Fermi velocity", "method": {"name": "r²SCAN", "program": "The DFT code and BoltzTraP2 26.3.1", "known_error": "In our tests on 28 metals, its plasma frequencies missed the measured ones by 13% in the median and were mostly too high, most of all in the magnets Fe and FeSn, at 1.7 and 2.6 times the measured."}, "notes": ["The sums over the Fermi surface are at 300 K, without spin–orbit coupling. The plasma frequency is Drude's, unscreened. All electrons are taken to have one mean free path λ, which isn't calculated. Correlations that make electrons heavier are left out.", "These are the figures of the magnetic order that is given, and can change much with that order.", "The remaining notes are on the crystal's structure and ground state.", "r²SCAN puts the magnetic metals Cr, Fe and Co too low in energy beside many of their compounds, so one that has been made can seem unstable, most of all where that element is among its competing phases.", "r²SCAN can give a metal moments that are too large, or that the real one lacks, and can choose the wrong order."], "caution": "Some of these results are doubtful; see the notes after them.", "structure": {"cell": {"a": 4.557, "b": 4.447, "c": 16.691}, "sites": [["Sr", "2a", 0, 0, 0], ["Sr", "2b", 0.5, 0, 0.2106], ["Co", "2a", 0, 0, 0.7905], ["Pd", "2b", 0.5, 0, 0.4219], ["As", "2a", 0, 0, 0.3527], ["As", "2a", 0, 0, 0.6502], ["As", "2b", 0.5, 0, 0.5724], ["As", "2b", 0.5, 0, 0.8477]], "relaxed_in": "r²SCAN", "starting_structure": "a calculated one from the Open Quantum Materials Database"}, "values": {"plasma_frequency_eV": 2.5, "rms_fermi_velocity_1e5_m_per_s": 3.9, "resistivity_times_mean_free_path_1e-16_ohm_m2": 33.5, "lowest_plasma_frequency_eV": 1.31, "highest_plasma_frequency_eV": 3.04, "resistivity_times_mean_free_path_along_best_axis_1e-16_ohm_m2": 23.7, "resistivity_times_mean_free_path_along_worst_axis_1e-16_ohm_m2": 100}, "ground_state": {"method": "r²SCAN", "program": "dft", "energy_above_hull_meV_per_atom": 58, "magnetic_order": "antiferromagnetic"}, "notes_on_the_results": {"notes": ["The plasma frequency is 3.04 eV along a, 2.80 along b and 1.31 along c, with a root mean square of 2.50. On their own k-mesh, these sums have 0.33 states per eV and atom at the Fermi level.", "The resistivity times λ is 23.7 × 10⁻¹⁶ Ω m² along a, 26.9 along b and 100 along c, with a harmonic mean of 33.5.", "These figures aren't quite converged: between the two densest k-meshes that were used, the lowest, the middle and the highest plasma frequency differ by 0.00, 0.01 and 0.19 eV, and their root mean square by 3%.", "A check of the slopes at some points suggests that the interpolation makes the plasma frequency about 6% too low."]}, "run_times": {"this_property": ["r²SCAN single point with band energies, 35 runs (16 atoms, 288 k-points, spin-polarised): from 1.7 min (bands at 70 k-points) to 5.8 min (bands at 583 k-points) on 16 vCPUs (AMD EPYC), summing to 2.2 h.", "BoltzTraP2, band interpolation and Boltzmann transport, 4 runs (16 atoms): from 3 s (10 bands, 168 irreducible k-points) to 9 s (12 bands, 1,255 irreducible k-points) on 4 vCPUs (AMD EPYC), summing to 20 s.", "BoltzTraP2, band interpolation and Boltzmann transport, 2 runs (16 atoms, 12 bands): 82 s (3,705 irreducible k-points) and 5.3 min (9,909 irreducible k-points) on 32 vCPUs (AMD EPYC).", "Together these used 40 vCPU-hours."]}}